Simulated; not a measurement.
{"formula": "CuFeS2", "space_group": "I-42d", "property": "the electronic and static permittivities, Born charges and optical vibrations at Γ", "method": {"name": "the dielectric response, starting from the crystal as relaxed in PBE0", "program": "our DFT code", "run_in": "PBE0", "as_run": ["Our DFT code calculated the response to a field and the vibrations at Γ by perturbation theory in PBE0, for the relaxed crystal, in its magnetic order. The force constants come from a coarser k-mesh than usual, on which soft polar vibrations come out too soft."], "by_quantity": ["birefringence: PBE0, of the electrons alone, at long wavelengths; in size", "refractive index: PBE0, of the electrons alone, at long wavelengths"], "in_general": "Perturbation theory gives the electronic permittivity and, except in most magnets, the Born charges. Where it can't take the ground state's functional, another stands in. Harmonic vibrations give the ions' part. Against measurements, r²SCAN's electronic permittivity was typically 5% off (HSE06's 2%), at worst 31% high or 66% low, and the top frequency 3%. Across 120 crystals, r²SCAN's static permittivity was typically 4% off below 20, and 21% above. Our DFT code gives the electrons' response and force constants. A repeat uses VASP. Our own scripts take slopes where runs give only forces or Berry phases, impose symmetry and sum rules, find the modes, and apply Gonze and Lee's formulas."}, "notes": ["Our DFT code calculated the response to a field and the vibrations at Γ by perturbation theory in PBE0, for the relaxed crystal, in its magnetic order. The force constants come from a coarser k-mesh than usual, on which soft polar vibrations come out too soft."], "values": {"electronic_permittivity": 9.29, "static_permittivity": 12.1, "refractive_index": 3.049, "birefringence": 0.012, "lowest_optical_vibration_at_Γ_in_cm⁻¹": 77, "highest_vibration_at_Γ_without_the_longitudinal_shift_in_cm⁻¹": 358, "highest_vibration_at_Γ_with_the_longitudinal_shift_in_cm⁻¹": 399}, "structure": {"cell": {"a": 5.325, "c": 10.508}, "sites": [["Cu", "4a", 0, 0, 0], ["Fe", "4b", 0, 0, 0.5], ["S", "8d", 0.2579, 0.25, 0.125]], "relaxed_in": "PBE0", "starting_structure": "a measured one from the Crystallography Open Database"}, "notes_on_the_results": {"notes": ["Electronic permittivity ε∞, with the ions held: 9.32 in the plane of a and b and 9.25 along c, with a mean of 9.29. Well below the gap and above the vibrations, the mean gives a refractive index of 3.049, and the birefringence is 0.012, with the lower index for a field along c.", "Born charges in e, as means over directions: Cu +0.77, Fe +2.98, S −1.87 (principal values −3.08, −1.70 and −0.85).", "Static permittivity, with the ions free and the cell held: 12.0 in the plane of a and b and 12.4 along c, with a mean of 12.1. Of the 2.84 that the ions add to the mean, 0.79 comes from the vibration at 325 cm⁻¹ (kinetic energy 57% S and 42% Fe), 0.69 from that at 358 cm⁻¹ (73% S and 27% Fe) and 0.68 from that at 348 cm⁻¹ (70% S and 30% Fe). The lowest vibration that adds 0.1 or more is at 247 cm⁻¹ (76% S and 17% Cu), and adds 0.32. The polar vibrations' mean frequency, weighted by what each adds and taken over inverse squares, is 309 cm⁻¹. That leaves out those under 173 cm⁻¹, which together add only 0.08.", "Optical vibrations at Γ, without the longitudinal shift, in cm⁻¹: 77* (×2), 95*, 97, 112* (×2), 173* (×2), 195, 247*, 250* (×2), 272, 298, 325* (×2), 340, 348* (×2), 349, 358*. Those marked * are infrared-active. The lowest one's kinetic energy is 76% Cu and 17% S, and the highest one's 73% S and 27% Fe. With the field that a long polar wave brings, the highest frequency in any direction is 399 cm⁻¹."]}, "run_times": {"this_calculation": ["Our DFT code, PBE0 DFPT Γ-point phonons with their ground state (8 atoms, 32 k-points, spin-polarised): 13 min on 16 vCPUs (AMD EPYC).", "Our DFT code, PBE0 single point (8 atoms, 75 k-points, spin-polarised): 3.1 min on 16 vCPUs (AMD EPYC).", "Our DFT code, PBE0 DFPT permittivity and Born charges with their ground state (8 atoms, 75 k-points, spin-polarised): 12 min on 32 vCPUs (Intel Xeon).", "Together these used 11 vCPU-hours."]}}